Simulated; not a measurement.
{"formula": "BaSn2S5", "space_group": "Pccn", "property": "vacancy", "of": {"defect": "S vacancy", "site": ["S", "8e", 0.0708, 0.1357, 0.4364], "charge": 0}, "method": {"name": "r²SCAN+rVV10 supercell, relaxed in a fixed cell", "program": "dft", "known_error": "In 25 pure metals the vacancy's energy was 0.3 eV from the measured one on average and up to 1.1 eV off, and five vacancies other than O's in compounds with a gap were 0.2 to 1.1 eV too low; no alloy or metallic compound was checked, and of magnetic compounds only two oxides, whose O vacancies were 0.3 and 0.9 eV too high."}, "notes": ["It is in a supercell of 64 atoms that repeats every 12.6 Å.", "In the compound the chemical potential of S is at most its element's, and wherever it is lower, the vacancy costs less by as much.", "Only the neutral defect was calculated, though in a crystal with a gap a charged one may cost less.", "An element's sites are numbered in the order in which the structure lists them.", "The values leave out spin–orbit coupling.", "The remaining notes are on the crystal's structure and ground state.", "The gap in r²SCAN+rVV10 is typically 20 to 30% too narrow, by our tests."], "structure": {"cell": {"a": 6.673, "b": 10.693, "c": 11.352}, "sites": [["Ba", "4c", 0.25, 0.25, 0.1979], ["Sn", "8e", 0.2463, 0.5597, 0.4716], ["S", "4d", 0.25, 0.75, 0.3438], ["S", "8e", 0.0499, 0.5287, 0.6505], ["S", "8e", 0.0708, 0.1357, 0.4364]], "relaxed_in": "r²SCAN+rVV10", "starting_structure": "a measured one from the Crystallography Open Database"}, "values": {"formation_energy_with_its_atom_put_in_its_element_eV": 1.5, "the_same_with_no_atom_moved_eV": 2.59, "element_as": "orthorhombic S₈ (space group Fddd)", "change_of_net_moment_muB": 0.0}, "ground_state": {"method": "r²SCAN+rVV10", "program": "dft", "energy_above_hull_meV_per_atom": 6, "magnetic_order": "none"}, "notes_on_the_results": {"notes": ["Of the sites that DFT relaxed, the cheapest is S3.", "Relaxing moves the nearest atoms: 2 Sn by between 0.49 Å inwards and 0.41 Å outwards. The only distance that shortens by 0.4 Å or more, to under 3.6 Å, is S–Sn, from 3.90 to 3.46 Å.", "The crystal's gap in r²SCAN+rVV10 is 1.97 eV, and the vacancy leaves 2.0 electrons in it, about 0.6 eV above the valence band.", "A learned potential (PET-OMat) gave DFT its first guesses. It also pushed the atoms around this vacancy to look for other minima, and the lowest that it reached in that way led DFT to a higher form. From the undistorted crystal, DFT reached the same energy. Also relaxed: S2, 0.04 eV higher (its largest move is Sn's 0.59 Å and its highest filled level lies about 0.4 eV above the valence band); S1 from a pushed guess, 0.50 eV higher (its largest move is Sn's 0.42 Å and its highest filled level lies about 0.8 eV above the valence band); S1 from its first guess, 0.52 eV higher (its largest move is Sn's 0.29 Å, its shortest new contact is Sn–Sn at 3.49 Å and its highest filled level lies about 0.4 eV above the valence band); S3 from a pushed guess, 0.53 eV higher."]}, "run_times": {"this_property": ["The learned potential PET-OMat, relaxations of a supercell with a vacancy (63 atoms, 3 defect positions): 29 s on 16 vCPUs (Intel Xeon).", "r²SCAN+rVV10 relaxation in a fixed cell, 8 runs (4 k-points): from 23 s (64 atoms, 6 steps) to 56 s (63 atoms, 11 steps) on 16 vCPUs (AMD EPYC), summing to 4.9 min.", "r²SCAN+rVV10 single point, 20 runs: from 16 s (32 atoms, 32 k-points) to 54 s (63 atoms, 16 k-points) on 16 vCPUs (AMD EPYC), summing to 9.6 min.", "r²SCAN+rVV10 single point (32 atoms, 8 k-points): 18 s on 4 vCPUs (AMD EPYC).", "Together these used 4.0 vCPU-hours.", "Its runs, timed or not, include those on the perfect crystal, but not any shared ones behind its element's energy."]}}